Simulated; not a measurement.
{"series": "Core levels after adsorption of AlMe2Cl on bare oxides", "what_changes": "the oxide", "about": "These values are gathered from the members' own records, and the series may have further members that aren't given here. A pair of members is compared in the methods that have both. The methods disagree on it if two put it in opposite orders, each by more than any stated margin, and it's otherwise too close to tell if one is within that margin. Signs are counted likewise. A percentage is null where the mean size is within the margin. Agreement between methods doesn't show that they're right.", "quantities": [{"quantity": "Al 2p3/2 binding energy from the clean face's vacuum level, in eV", "methods_and_checks": ["Plane-wave PAW DFT in VASP 6.6.1, as the difference of total energies with and without a core hole, corrected on a surface for the hole's periodic images. Each functional takes the same structure, which r²SCAN+rVV10 in our DFT code relaxed, mostly from a learned potential's proposal. Each element's binding energies are tied to one measured line, so the functionals' agreement on their size shows little, and it's their changes between members that test them. The runs have a frozen core, and on our test molecules r²SCAN's 2p shifts of Al, Si, P and S were on average 6 to 7% larger than all-electron PySCF's, by up to 0.6 eV, and some metals' were off by as large a share or more. A small shift whose initial- and final-state parts nearly cancel can be off by a larger one. A member with unlike atoms of an element gives the sort that its note names. Unless the quantity names an element, that atom can be of another element from one member to the next, as the one that binds comes first. Outside metals each face has its own zero, its vacuum level, so a change of binding energy between faces includes that of their potentials, and spectra wouldn't show it as it stands. Members can differ in their site and coverage, and their own records have the known errors."], "members": [{"member": "bare MgO(100)", "note": "2p3/2 of Al in AlMe2Cl, bonded to 2 C and Cl, and to O of the surface; its sort is unchecked against measurements", "r²SCAN": 77.61, "HSE06": 77.5, "PBEsol": 77.5}, {"member": "bare α-Al₂O₃(0001)", "note": "2p3/2 of Al in AlMe2Cl, bonded to 2 C and Cl, and to 3 O of the surface; its sort is unchecked against measurements", "r²SCAN": 80.08, "HSE06": 80.01, "PBEsol": 79.81}, {"member": "bare α-quartz SiO₂(0001), closed by siloxane bridges", "note": "2p3/2 of Al in AlMe2Cl, bonded to 2 C and Cl, and to O of the surface; its sort is unchecked against measurements", "r²SCAN": 79.03, "HSE06": 79.0, "PBEsol": 78.89}, {"member": "bare anatase TiO₂(101)", "note": "2p3/2 of Al in AlMe2Cl, bonded to 2 C and Cl, and to O of the surface; its sort is unchecked against measurements", "r²SCAN": 78.36, "HSE06": 78.35, "PBEsol": 78.23}, {"member": "bare monoclinic ZrO₂(-111)", "note": "2p3/2 of Al in AlMe2Cl, bonded to 2 C and Cl, and to O of the surface; its sort is unchecked against measurements", "r²SCAN": 78.23, "HSE06": 78.2, "PBEsol": 78.13}, {"member": "bare monoclinic HfO₂(-111)", "note": "2p3/2 of Al in AlMe2Cl, bonded to 2 C and Cl, and to O of the surface; its sort is unchecked against measurements", "r²SCAN": 78.44, "HSE06": 78.41, "PBEsol": 78.33}], "agreement": {"margin": 0.1, "all methods": {"on_each_member's_sign": {"agree": 6, "disagree": 0}, "on_each_pair's_order": {"agree": 13, "disagree": 0, "too_close_to_tell": 2}}, "HSE06 against r²SCAN": {"on_each_member's_sign": {"agree": 6, "disagree": 0}, "on_each_pair's_order": {"agree": 14, "disagree": 0, "too_close_to_tell": 1}, "mean_difference": -0.0467, "mean_absolute_difference_as_percent_of_the_mean_size": 0.1, "mean_absolute_difference_in_changes_between_members_as_percent_of_their_mean_size": 4.2}, "PBEsol against r²SCAN": {"on_each_member's_sign": {"agree": 6, "disagree": 0}, "on_each_pair's_order": {"agree": 13, "disagree": 0, "too_close_to_tell": 2}, "mean_difference": -0.143, "mean_absolute_difference_as_percent_of_the_mean_size": 0.2, "mean_absolute_difference_in_changes_between_members_as_percent_of_their_mean_size": 6.5}}}, {"quantity": "shift from free AlMe2Cl's Al bonded to 2 C and Cl, in eV", "methods_and_checks": ["Plane-wave PAW DFT in VASP 6.6.1, as the difference of total energies with and without a core hole, corrected on a surface for the hole's periodic images. Each functional takes the same structure, which r²SCAN+rVV10 in our DFT code relaxed, mostly from a learned potential's proposal. Each element's binding energies are tied to one measured line, so the functionals' agreement on their size shows little, and it's their changes between members that test them. The runs have a frozen core, and on our test molecules r²SCAN's 2p shifts of Al, Si, P and S were on average 6 to 7% larger than all-electron PySCF's, by up to 0.6 eV, and some metals' were off by as large a share or more. A small shift whose initial- and final-state parts nearly cancel can be off by a larger one. A member with unlike atoms of an element gives the sort that its note names. Unless the quantity names an element, that atom can be of another element from one member to the next, as the one that binds comes first. Outside metals each face has its own zero, its vacuum level, so a change of binding energy between faces includes that of their potentials, and spectra wouldn't show it as it stands. Members can differ in their site and coverage, and their own records have the known errors."], "members": [{"member": "bare MgO(100)", "note": "2p3/2 of Al in AlMe2Cl, bonded to 2 C and Cl, and to O of the surface; counted from free AlMe2Cl's Al bonded to 2 C and Cl; its sort is unchecked against measurements", "r²SCAN": -2.84, "HSE06": -2.94, "PBEsol": -2.86}, {"member": "bare α-Al₂O₃(0001)", "note": "2p3/2 of Al in AlMe2Cl, bonded to 2 C and Cl, and to 3 O of the surface; counted from free AlMe2Cl's Al bonded to 2 C and Cl; its sort is unchecked against measurements", "r²SCAN": -0.38, "HSE06": -0.42, "PBEsol": -0.56}, {"member": "bare α-quartz SiO₂(0001), closed by siloxane bridges", "note": "2p3/2 of Al in AlMe2Cl, bonded to 2 C and Cl, and to O of the surface; counted from free AlMe2Cl's Al bonded to 2 C and Cl; its sort is unchecked against measurements", "r²SCAN": -1.42, "HSE06": -1.44, "PBEsol": -1.48}, {"member": "bare anatase TiO₂(101)", "note": "2p3/2 of Al in AlMe2Cl, bonded to 2 C and Cl, and to O of the surface; counted from free AlMe2Cl's Al bonded to 2 C and Cl; its sort is unchecked against measurements", "r²SCAN": -2.09, "HSE06": -2.08, "PBEsol": -2.14}, {"member": "bare monoclinic ZrO₂(-111)", "note": "2p3/2 of Al in AlMe2Cl, bonded to 2 C and Cl, and to O of the surface; counted from free AlMe2Cl's Al bonded to 2 C and Cl; its sort is unchecked against measurements", "r²SCAN": -2.22, "HSE06": -2.23, "PBEsol": -2.24}, {"member": "bare monoclinic HfO₂(-111)", "note": "2p3/2 of Al in AlMe2Cl, bonded to 2 C and Cl, and to O of the surface; counted from free AlMe2Cl's Al bonded to 2 C and Cl; its sort is unchecked against measurements", "r²SCAN": -2.01, "HSE06": -2.03, "PBEsol": -2.04}], "agreement": {"margin": 0.1, "all methods": {"on_each_member's_sign": {"agree": 6, "disagree": 0}, "on_each_pair's_order": {"agree": 13, "disagree": 0, "too_close_to_tell": 2}}, "HSE06 against r²SCAN": {"on_each_member's_sign": {"agree": 6, "disagree": 0}, "on_each_pair's_order": {"agree": 14, "disagree": 0, "too_close_to_tell": 1}, "mean_difference": -0.03, "mean_absolute_difference_as_percent_of_the_mean_size": 1.8, "mean_absolute_difference_in_changes_between_members_as_percent_of_their_mean_size": 4.3}, "PBEsol against r²SCAN": {"on_each_member's_sign": {"agree": 6, "disagree": 0}, "on_each_pair's_order": {"agree": 13, "disagree": 0, "too_close_to_tell": 2}, "mean_absolute_difference_as_percent_of_the_mean_size": 3.3, "mean_absolute_difference_in_changes_between_members_as_percent_of_their_mean_size": 6.4}}}, {"quantity": "Cl 2p3/2 binding energy from the clean face's vacuum level, in eV", "methods_and_checks": ["Plane-wave PAW DFT in VASP 6.6.1, as the difference of total energies with and without a core hole, corrected on a surface for the hole's periodic images. Each functional takes the same structure, which r²SCAN+rVV10 in our DFT code relaxed, mostly from a learned potential's proposal. Each element's binding energies are tied to one measured line, so the functionals' agreement on their size shows little, and it's their changes between members that test them. The runs have a frozen core, and on our test molecules r²SCAN's 2p shifts of Al, Si, P and S were on average 6 to 7% larger than all-electron PySCF's, by up to 0.6 eV, and some metals' were off by as large a share or more. A small shift whose initial- and final-state parts nearly cancel can be off by a larger one. A member with unlike atoms of an element gives the sort that its note names. Unless the quantity names an element, that atom can be of another element from one member to the next, as the one that binds comes first. Outside metals each face has its own zero, its vacuum level, so a change of binding energy between faces includes that of their potentials, and spectra wouldn't show it as it stands. Members can differ in their site and coverage, and their own records have the known errors."], "members": [{"member": "bare MgO(100)", "note": "2p3/2 of Cl in AlMe2Cl, bonded to Al, and to Mg of the surface; its sort is unchecked against measurements", "r²SCAN": 203.35, "HSE06": 203.27, "PBEsol": 203.36}, {"member": "bare α-Al₂O₃(0001)", "note": "2p3/2 of Cl in AlMe2Cl, bonded to Al, and to Al of the surface; its sort is unchecked against measurements", "r²SCAN": 204.9, "HSE06": 204.87, "PBEsol": 204.91}, {"member": "bare α-quartz SiO₂(0001), closed by siloxane bridges", "note": "2p3/2 of Cl in AlMe2Cl, bonded to Al; its sort is unchecked against measurements", "r²SCAN": 204.01, "HSE06": 203.98, "PBEsol": 204.01}, {"member": "bare anatase TiO₂(101)", "note": "2p3/2 of Cl in AlMe2Cl, bonded to Al, and to Ti of the surface; its sort is unchecked against measurements", "r²SCAN": 204.0, "HSE06": 204.03, "PBEsol": 203.99}, {"member": "bare monoclinic ZrO₂(-111)", "note": "2p3/2 of Cl in AlMe2Cl, bonded to Al, and to Zr of the surface; its sort is unchecked against measurements", "r²SCAN": 204.09, "HSE06": 204.09, "PBEsol": 204.09}, {"member": "bare monoclinic HfO₂(-111)", "note": "2p3/2 of Cl in AlMe2Cl, bonded to Al, and to Hf of the surface; its sort is unchecked against measurements", "r²SCAN": 204.31, "HSE06": 204.29, "PBEsol": 204.3}], "agreement": {"margin": 0.1, "all methods": {"on_each_member's_sign": {"agree": 6, "disagree": 0}, "on_each_pair's_order": {"agree": 12, "disagree": 0, "too_close_to_tell": 3}}, "HSE06 against r²SCAN": {"on_each_member's_sign": {"agree": 6, "disagree": 0}, "on_each_pair's_order": {"agree": 12, "disagree": 0, "too_close_to_tell": 3}, "mean_difference": -0.0217, "mean_absolute_difference_as_percent_of_the_mean_size": 0.0, "mean_absolute_difference_in_changes_between_members_as_percent_of_their_mean_size": 7.4}, "PBEsol against r²SCAN": {"on_each_member's_sign": {"agree": 6, "disagree": 0}, "on_each_pair's_order": {"agree": 12, "disagree": 0, "too_close_to_tell": 3}, "mean_difference": 0.0, "mean_absolute_difference_as_percent_of_the_mean_size": 0.0, "mean_absolute_difference_in_changes_between_members_as_percent_of_their_mean_size": 1.8}}}, {"quantity": "shift from free AlMe2Cl's Cl bonded to Al, in eV", "methods_and_checks": ["Plane-wave PAW DFT in VASP 6.6.1, as the difference of total energies with and without a core hole, corrected on a surface for the hole's periodic images. Each functional takes the same structure, which r²SCAN+rVV10 in our DFT code relaxed, mostly from a learned potential's proposal. Each element's binding energies are tied to one measured line, so the functionals' agreement on their size shows little, and it's their changes between members that test them. The runs have a frozen core, and on our test molecules r²SCAN's 2p shifts of Al, Si, P and S were on average 6 to 7% larger than all-electron PySCF's, by up to 0.6 eV, and some metals' were off by as large a share or more. A small shift whose initial- and final-state parts nearly cancel can be off by a larger one. A member with unlike atoms of an element gives the sort that its note names. Unless the quantity names an element, that atom can be of another element from one member to the next, as the one that binds comes first. Outside metals each face has its own zero, its vacuum level, so a change of binding energy between faces includes that of their potentials, and spectra wouldn't show it as it stands. Members can differ in their site and coverage, and their own records have the known errors."], "members": [{"member": "bare MgO(100)", "note": "2p3/2 of Cl in AlMe2Cl, bonded to Al, and to Mg of the surface; counted from free AlMe2Cl's Cl bonded to Al; its sort is unchecked against measurements", "r²SCAN": -2.0, "HSE06": -2.06, "PBEsol": -2.0}, {"member": "bare α-Al₂O₃(0001)", "note": "2p3/2 of Cl in AlMe2Cl, bonded to Al, and to Al of the surface; counted from free AlMe2Cl's Cl bonded to Al; its sort is unchecked against measurements", "r²SCAN": -0.45, "HSE06": -0.46, "PBEsol": -0.46}, {"member": "bare α-quartz SiO₂(0001), closed by siloxane bridges", "note": "2p3/2 of Cl in AlMe2Cl, bonded to Al; counted from free AlMe2Cl's Cl bonded to Al; its sort is unchecked against measurements", "r²SCAN": -1.34, "HSE06": -1.34, "PBEsol": -1.36}, {"member": "bare anatase TiO₂(101)", "note": "2p3/2 of Cl in AlMe2Cl, bonded to Al, and to Ti of the surface; counted from free AlMe2Cl's Cl bonded to Al; its sort is unchecked against measurements", "r²SCAN": -1.35, "HSE06": -1.29, "PBEsol": -1.38}, {"member": "bare monoclinic ZrO₂(-111)", "note": "2p3/2 of Cl in AlMe2Cl, bonded to Al, and to Zr of the surface; counted from free AlMe2Cl's Cl bonded to Al; its sort is unchecked against measurements", "r²SCAN": -1.26, "HSE06": -1.24, "PBEsol": -1.28}, {"member": "bare monoclinic HfO₂(-111)", "note": "2p3/2 of Cl in AlMe2Cl, bonded to Al, and to Hf of the surface; counted from free AlMe2Cl's Cl bonded to Al; its sort is unchecked against measurements", "r²SCAN": -1.04, "HSE06": -1.03, "PBEsol": -1.07}], "agreement": {"margin": 0.1, "all methods": {"on_each_member's_sign": {"agree": 6, "disagree": 0}, "on_each_pair's_order": {"agree": 12, "disagree": 0, "too_close_to_tell": 3}}, "HSE06 against r²SCAN": {"on_each_member's_sign": {"agree": 6, "disagree": 0}, "on_each_pair's_order": {"agree": 12, "disagree": 0, "too_close_to_tell": 3}, "mean_difference": 0.00333, "mean_absolute_difference_as_percent_of_the_mean_size": 2.2, "mean_absolute_difference_in_changes_between_members_as_percent_of_their_mean_size": 8.0}, "PBEsol against r²SCAN": {"on_each_member's_sign": {"agree": 6, "disagree": 0}, "on_each_pair's_order": {"agree": 12, "disagree": 0, "too_close_to_tell": 3}, "mean_difference": -0.0183, "mean_absolute_difference_as_percent_of_the_mean_size": 1.5, "mean_absolute_difference_in_changes_between_members_as_percent_of_their_mean_size": 2.4}}}, {"quantity": "C 1s binding energy from the clean face's vacuum level, in eV", "methods_and_checks": ["Plane-wave PAW DFT in VASP 6.6.1, as the difference of total energies with and without a core hole, corrected on a surface for the hole's periodic images. Each functional takes the same structure, which r²SCAN+rVV10 in our DFT code relaxed, mostly from a learned potential's proposal. Each element's binding energies are tied to one measured line, so the functionals' agreement on their size shows little, and it's their changes between members that test them. The runs have a frozen core, and on our test molecules r²SCAN's 2p shifts of Al, Si, P and S were on average 6 to 7% larger than all-electron PySCF's, by up to 0.6 eV, and some metals' were off by as large a share or more. A small shift whose initial- and final-state parts nearly cancel can be off by a larger one. A member with unlike atoms of an element gives the sort that its note names. Unless the quantity names an element, that atom can be of another element from one member to the next, as the one that binds comes first. Outside metals each face has its own zero, its vacuum level, so a change of binding energy between faces includes that of their potentials, and spectra wouldn't show it as it stands. Members can differ in their site and coverage, and their own records have the known errors."], "members": [{"member": "bare MgO(100)", "note": "1s of C in AlMe2Cl, bonded to 3 H and Al; its sort is unchecked against measurements", "r²SCAN": 287.88, "HSE06": 287.87, "PBEsol": 287.95}, {"member": "bare α-Al₂O₃(0001)", "note": "1s of C in AlMe2Cl, bonded to 3 H and Al, and to Al of the surface; its sort is unchecked against measurements", "r²SCAN": 289.52, "HSE06": 289.54, "PBEsol": 289.6}, {"member": "bare α-quartz SiO₂(0001), closed by siloxane bridges", "note": "1s of C in AlMe2Cl, bonded to 3 H and Al; its sort is unchecked against measurements", "r²SCAN": 288.47, "HSE06": 288.51, "PBEsol": 288.54}, {"member": "bare anatase TiO₂(101)", "note": "1s of C in AlMe2Cl, bonded to 3 H and Al; the mean of 1 at 288.27 and 1 at 288.31 in r²SCAN; its sort is unchecked against measurements", "r²SCAN": 288.29, "HSE06": 288.36, "PBEsol": 288.36}, {"member": "bare monoclinic ZrO₂(-111)", "note": "1s of C in AlMe2Cl, bonded to 3 H and Al, and to Zr of the surface; its sort is unchecked against measurements", "r²SCAN": 288.57, "HSE06": 288.63, "PBEsol": 288.65}, {"member": "bare monoclinic HfO₂(-111)", "note": "1s of C in AlMe2Cl, bonded to 3 H and Al, and to Hf of the surface; its sort is unchecked against measurements", "r²SCAN": 288.79, "HSE06": 288.84, "PBEsol": 288.86}], "agreement": {"margin": 0.1, "all methods": {"on_each_member's_sign": {"agree": 6, "disagree": 0}, "on_each_pair's_order": {"agree": 14, "disagree": 0, "too_close_to_tell": 1}}, "HSE06 against r²SCAN": {"on_each_member's_sign": {"agree": 6, "disagree": 0}, "on_each_pair's_order": {"agree": 14, "disagree": 0, "too_close_to_tell": 1}, "mean_difference": 0.0383, "mean_absolute_difference_as_percent_of_the_mean_size": 0.0, "mean_absolute_difference_in_changes_between_members_as_percent_of_their_mean_size": 5.4}, "PBEsol against r²SCAN": {"on_each_member's_sign": {"agree": 6, "disagree": 0}, "on_each_pair's_order": {"agree": 14, "disagree": 0, "too_close_to_tell": 1}, "mean_difference": 0.0733, "mean_absolute_difference_as_percent_of_the_mean_size": 0.0, "mean_absolute_difference_in_changes_between_members_as_percent_of_their_mean_size": 0.8}}}, {"quantity": "shift from free AlMe2Cl's C bonded to 3 H and Al, in eV", "methods_and_checks": ["Plane-wave PAW DFT in VASP 6.6.1, as the difference of total energies with and without a core hole, corrected on a surface for the hole's periodic images. Each functional takes the same structure, which r²SCAN+rVV10 in our DFT code relaxed, mostly from a learned potential's proposal. Each element's binding energies are tied to one measured line, so the functionals' agreement on their size shows little, and it's their changes between members that test them. The runs have a frozen core, and on our test molecules r²SCAN's 2p shifts of Al, Si, P and S were on average 6 to 7% larger than all-electron PySCF's, by up to 0.6 eV, and some metals' were off by as large a share or more. A small shift whose initial- and final-state parts nearly cancel can be off by a larger one. A member with unlike atoms of an element gives the sort that its note names. Unless the quantity names an element, that atom can be of another element from one member to the next, as the one that binds comes first. Outside metals each face has its own zero, its vacuum level, so a change of binding energy between faces includes that of their potentials, and spectra wouldn't show it as it stands. Members can differ in their site and coverage, and their own records have the known errors."], "members": [{"member": "bare MgO(100)", "note": "1s of C in AlMe2Cl, bonded to 3 H and Al; counted from free AlMe2Cl's C bonded to 3 H and Al; its sort is unchecked against measurements", "r²SCAN": -2.03, "HSE06": -2.08, "PBEsol": -2.04}, {"member": "bare α-Al₂O₃(0001)", "note": "1s of C in AlMe2Cl, bonded to 3 H and Al, and to Al of the surface; counted from free AlMe2Cl's C bonded to 3 H and Al; its sort is unchecked against measurements", "r²SCAN": -0.39, "HSE06": -0.41, "PBEsol": -0.4}, {"member": "bare α-quartz SiO₂(0001), closed by siloxane bridges", "note": "1s of C in AlMe2Cl, bonded to 3 H and Al; counted from free AlMe2Cl's C bonded to 3 H and Al; its sort is unchecked against measurements", "r²SCAN": -1.43, "HSE06": -1.44, "PBEsol": -1.45}, {"member": "bare anatase TiO₂(101)", "note": "1s of C in AlMe2Cl, bonded to 3 H and Al; the mean of 1 at -1.64 and 1 at -1.59 in r²SCAN; counted from free AlMe2Cl's C bonded to 3 H and Al; its sort is unchecked against measurements", "r²SCAN": -1.62, "HSE06": -1.58, "PBEsol": -1.63}, {"member": "bare monoclinic ZrO₂(-111)", "note": "1s of C in AlMe2Cl, bonded to 3 H and Al, and to Zr of the surface; counted from free AlMe2Cl's C bonded to 3 H and Al; its sort is unchecked against measurements", "r²SCAN": -1.34, "HSE06": -1.31, "PBEsol": -1.35}, {"member": "bare monoclinic HfO₂(-111)", "note": "1s of C in AlMe2Cl, bonded to 3 H and Al, and to Hf of the surface; counted from free AlMe2Cl's C bonded to 3 H and Al; its sort is unchecked against measurements", "r²SCAN": -1.12, "HSE06": -1.1, "PBEsol": -1.13}], "agreement": {"margin": 0.1, "all methods": {"on_each_member's_sign": {"agree": 6, "disagree": 0}, "on_each_pair's_order": {"agree": 14, "disagree": 0, "too_close_to_tell": 1}}, "HSE06 against r²SCAN": {"on_each_member's_sign": {"agree": 6, "disagree": 0}, "on_each_pair's_order": {"agree": 14, "disagree": 0, "too_close_to_tell": 1}, "mean_difference": 0.00167, "mean_absolute_difference_as_percent_of_the_mean_size": 2.1, "mean_absolute_difference_in_changes_between_members_as_percent_of_their_mean_size": 6.4}, "PBEsol against r²SCAN": {"on_each_member's_sign": {"agree": 6, "disagree": 0}, "on_each_pair's_order": {"agree": 14, "disagree": 0, "too_close_to_tell": 1}, "mean_difference": -0.0117, "mean_absolute_difference_as_percent_of_the_mean_size": 0.9, "mean_absolute_difference_in_changes_between_members_as_percent_of_their_mean_size": 0.5}}}, {"quantity": "shift from the substrate's own line, of a surface atom that the species has changed, in eV", "methods_and_checks": ["Plane-wave PAW DFT in VASP 6.6.1, as the difference of total energies with and without a core hole, corrected on a surface for the hole's periodic images. Each functional takes the same structure, which r²SCAN+rVV10 in our DFT code relaxed, mostly from a learned potential's proposal. Each element's binding energies are tied to one measured line, so the functionals' agreement on their size shows little, and it's their changes between members that test them. The runs have a frozen core, and on our test molecules r²SCAN's 2p shifts of Al, Si, P and S were on average 6 to 7% larger than all-electron PySCF's, by up to 0.6 eV, and some metals' were off by as large a share or more. A small shift whose initial- and final-state parts nearly cancel can be off by a larger one. A member with unlike atoms of an element gives the sort that its note names. Unless the quantity names an element, that atom can be of another element from one member to the next, as the one that binds comes first. Outside metals each face has its own zero, its vacuum level, so a change of binding energy between faces includes that of their potentials, and spectra wouldn't show it as it stands. Members can differ in their site and coverage, and their own records have the known errors."], "members": [{"member": "bare MgO(100)", "note": "2p3/2 of surface Mg bonded to 5 O, and to Cl of the species; its sort is unchecked against measurements", "r²SCAN": 0.64, "HSE06": 0.67, "PBEsol": 0.61}, {"member": "bare α-Al₂O₃(0001)", "note": "1s of surface O bonded to 3 Al, and to Al of the species; its sort is unchecked against measurements", "r²SCAN": 0.95, "HSE06": 0.97, "PBEsol": 0.92}, {"member": "bare α-quartz SiO₂(0001), closed by siloxane bridges", "note": "1s of surface O bonded to 2 Si, and to Al of the species; its sort is unchecked against measurements", "r²SCAN": 0.76, "HSE06": 0.76, "PBEsol": 0.71}, {"member": "bare anatase TiO₂(101)", "note": "2p3/2 of surface Ti bonded to 5 O, and to Cl of the species; its own record has a doubt; its sort is unchecked against measurements. Its energy was slow to settle, probably as electrons drifted into a level that the hole pulls down, so every functional's value may include some or all of that transfer.", "HSE06": -0.02, "PBEsol": -0.02}, {"member": "bare monoclinic ZrO₂(-111)", "note": "3d5/2 of surface Zr bonded to 6 O, and to Cl of the species; its sort is unchecked against measurements", "r²SCAN": 0.08, "HSE06": 0.1, "PBEsol": 0.05}, {"member": "bare monoclinic HfO₂(-111)", "note": "4f7/2 of surface Hf bonded to 6 O, and to Cl of the species; its sort is unchecked against measurements", "r²SCAN": 0.13, "HSE06": 0.15, "PBEsol": 0.1}]}]}